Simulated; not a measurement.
{"formula": "PrYNBr3", "space_group": "C2/m", "property": "relaxed structure and formation energy", "method": {"name": "r²SCAN+rVV10", "program": "our DFT code", "known_error": "On layered crystals in our tests, it missed measured formation enthalpies by 0.08 eV per atom and volumes by 1.9% on average. Its competing phases and elements may have used any of our builds. Put on one zero, their energies agreed within 0.13 meV per atom in nine of ten, but about one magnetic run in fifty ended in another state."}, "notes": ["A learned potential took the relaxation's first steps, and DFT finished it. No distortion of lower symmetry was looked for, except any that an order of spins or orbitals brings, so the crystal may be unstable against one.", "The hull is built from a list of measured and predicted phases of these elements, in the same method. Most of those were relaxed by a learned potential and then loosely by DFT, which in a few left the potential's cell as it was.", "A label such as Br1 counts that element's sites, in the structure's order.", "Our list of phases has no other structure of this formula, so none was compared.", "Pr is calculated as trivalent, with its 4f electrons held in the core, so their moment and levels are left out. Its PAW file is pslibrary's, regenerated with an added f projector that was set by agreement with VASP.", "Holding 4f in the core leaves false steps in formation energy from one lanthanide to the next. The energy above the hull mostly cancels these steps. A frozen 4f shell overstates the lanthanides' contraction. In our r²SCAN tests against measured cells, insulators' volumes were typically 2% too large with Pr or Nd and 1 to 2% too small with Dy to Tm, against 0.5% too large with Y, La or Lu.", "The gap in r²SCAN+rVV10 is usually too narrow, but the 4f levels that are left out, above all Pr's and Tb's, can really lie inside a wide gap, and make the real one narrower still."], "values": {"formation_energy_eV_per_atom": -2.108, "energy_above_hull_meV_per_atom": 31, "band_gap_eV": 2.09, "gap_is_direct": false, "least_direct_gap_eV": 2.7, "density_g_per_cm3": 4.94, "volume_Å3_per_atom": 27.1, "magnetic_order_without_4f_moments": "none", "dimensions_of_bonding": 2, "is_polar": false, "nearest_neighbours_Å": {"Y–N": 2.22, "Pr–N": 2.42, "Y–Br": 2.91, "Pr–Br": 3.01}, "neighbours": {"Pr": "2 N at 2.42 Å (110° apart) and 5 Br at 3.01 to 3.11 Å", "Y": "2 N at 2.22 and 2.24 Å (83° apart), 5 Br (2 at 2.91, 2 at 2.92 and 1 at 3.75 Å) and 1 Y at 3.34 Å", "N": "2 Y at 2.22 and 2.24 Å and 2 Pr at 2.42 Å", "Br1": "2 Y at 2.91 Å and 1 Pr at 3.02 Å", "Br2": "3 Y (2 at 2.92 and 1 at 3.75 Å) and 1 Pr at 3.01 Å", "Br3": "3 Pr (1 at 3.06 and 2 at 3.11 Å)"}, "shortest_distances_of_other_pairs_Å": {"Pr–Y": 3.84, "Pr–Pr": 3.98}, "lowest_mixture_of_other_formulas": [{"formula": "PrBr3", "space_group": "P6_3/m", "share_of_atoms": 0.667, "formation_energy_eV_per_atom": -2.19, "structure_is_from": "the Materials Project"}, {"formula": "YN", "space_group": "Fm-3m", "share_of_atoms": 0.333, "formation_energy_eV_per_atom": -2.035, "structure_is_from": "the Materials Project"}], "energy_above_that_mixture_meV_per_atom": 31}, "structure": {"cell": {"a": 16.893, "b": 3.978, "c": 11.195, "beta": 120.16}, "sites": [["Pr", "4i", 0.1348, 0, 0.2877], ["Y", "4i", 0.4187, 0, 0.0432], ["N", "4i", 0.4293, 0, 0.8517], ["Br", "4i", 0.0554, 0, 0.75], ["Br", "4i", 0.2232, 0, 0.1114], ["Br", "4i", 0.342, 0, 0.4834]], "relaxed_in": "r²SCAN+rVV10", "before_relaxation": {"source": "a calculated one from the Open Quantum Materials Database", "space_group": "C2/m", "cell": {"a": 18.577, "b": 3.992, "c": 11.821, "beta": 124.23}, "sites": [["Pr", "4i", 0.1364, 0, 0.2858], ["Y", "4i", 0.4268, 0, 0.04], ["N", "4i", 0.4279, 0, 0.851], ["Br", "4i", 0.0414, 0, 0.756], ["Br", "4i", 0.2111, 0, 0.1115], ["Br", "4i", 0.3339, 0, 0.488]]}}, "notes_on_the_results": {"notes": ["Through its 2 N and 5 Br, Pr shares edges with 4 Pr and 4 Y, and a corner with 1 Y. Through its 2 N and 5 Br, Y shares edges with 4 Pr and 5 Y, and a corner with 1 Pr.", "The strongest bonds, judged by their lengths, form layers, and the shortest contact between those is Br–Br at 3.64 Å.", "The formation energy is relative to double hcp Pr, hcp Y (ferromagnetic in r²SCAN+rVV10, unlike the real metal; the moments lower that metal by about 40 meV per Y atom), N₂ molecules and solid Br₂.", "No moments survive from a start with parallel spins.", "The band gap is indirect, from the zone-boundary point k = (0.5, 0.5, 0) to the zone-boundary point k = (1, 0, 0). The least direct gap lies at the zone-boundary point k = (1, 0, 0). Here k is in the reciprocal axes of the conventional cell."]}, "run_times": {"relaxation_and_ground_state": ["The learned potential PET-OMat, first guess at the structure, which DFT may not use (12 atoms): 15 s on 4 vCPUs (Intel Xeon).", "Our DFT code, r²SCAN+rVV10 single point (12 atoms, 24 k-points, spin-polarised): 33 s on 4 vCPUs (Intel Xeon).", "Our DFT code, r²SCAN+rVV10 relaxation, 3 runs (12 atoms): from 13 s (36 k-points, 2 steps) to 16 s (144 k-points, 2 steps) on 16 vCPUs (Intel Xeon), summing to 43 s.", "Our DFT code, r²SCAN+rVV10 single point with band energies (12 atoms, 36 k-points, bands at 60 k-points): 10 s on 16 vCPUs (Intel Xeon).", "Our DFT code, r²SCAN+rVV10 single point with band energies (12 atoms, 36 k-points, bands at 14 k-points): 26 s on 4 vCPUs (Intel Xeon).", "Together these used 19 vCPU-minutes."]}}